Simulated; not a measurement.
{"formula": "VNi14Zn", "space_group": "P4/mmm", "property": "orbital make-up of the electronic states", "method": {"name": "r²SCAN, with Löwdin's projections of the states", "program": "our DFT code", "known_error": "In our tests on 61 crystals, our DFT code and VASP agreed within 0.05 eV on a centre and 1 point on a share nine times in ten, but another choice of orbitals often changes a share by 10 to 60% of itself, and typically moves a centre by 0.1 eV, or by 0.3 for an early metal's d and 0.7 for a metal's p."}, "notes": ["Our DFT code projects the states on free atoms' orbitals, made orthogonal by Löwdin's method, and our own script averages over energy, so counts and shares are approximate.", "A shell's centre is the mean energy of the middle 80% of its filled states, over all its element's atoms, and its marks are the means around their 10% and 90% points. Its count includes its share of the bonds, so a formally empty shell has one too.", "In our tests against measurement (in arXiv:1505.05245 and arXiv:2007.11150), r²SCAN put the d states of Zn and Cd 1.6 to 3.2 eV too high.", "Energies are from the Fermi level, and states are counted down to −12 eV, or −17 for V 3d and Zn 3d. A shell may have gaps between its marks, so its centre is a mean and needn't be a level. Weight in a distant band can pull a mark far out, and the centre too.", "Densities of states are of both spins, and are converged to about 5%, except beside narrow peaks and in dips. Those at the Fermi level are averaged over about 0.1 eV, so beside a steep edge they take in its tail.", "The rest of the states lies in shells that aren't named, such as most elements' outer s, or in no orbital, as between the atoms. Most metals' empty p shells aren't projected on, so their neighbours' counts and shares take in part of that weight.", "The remaining notes are on the crystal's structure and ground state.", "r²SCAN can give a metal moments that are too large, or that the real one lacks, and can choose the wrong order."], "values": {"filled_shells": {"V 3d": {"electrons_per_atom": 3.9, "centre_eV": -2.67, "lower_mark_eV": -4.7, "upper_mark_eV": -0.5}, "Ni 3d": {"electrons_per_atom": 8.8, "centre_eV": -2.26, "lower_mark_eV": -4.2, "upper_mark_eV": -0.7}, "Zn 3d": {"electrons_per_atom": 10.0, "centre_eV": -7.37, "lower_mark_eV": -7.5, "upper_mark_eV": -6.5}}, "states_at_the_fermi_level_per_eV_per_atom": 1.01, "mean_states_per_eV_per_atom_in_ranges_from_the_fermi_level": {"−1.5 to 0 eV": 1.73, "−0.3 to 0 eV": 1.02, "0 to 0.3 eV": 1.03, "0 to 1.5 eV": 0.75}, "shares_at_the_fermi_level_percent": {"Ni 3d": 87, "V 3d": 6, "the rest": 8}, "states_at_the_fermi_level_per_eV_per_atom_of_its_element": {"V 3d": 0.93, "Ni 3d": 1.0, "Zn 3d": 0.012}}, "structure": {"cell": {"a": 4.958, "c": 6.99}, "sites": [["V", "1a", 0, 0, 0], ["Ni", "1b", 0, 0, 0.5], ["Ni", "1d", 0.5, 0.5, 0.5], ["Ni", "2e", 0, 0.5, 0.5], ["Ni", "2f", 0, 0.5, 0], ["Ni", "8r", 0.2483, 0.2483, 0.253], ["Zn", "1c", 0.5, 0.5, 0]], "relaxed_in": "r²SCAN", "starting_structure": "a calculated one from the Alexandria database"}, "ground_state": {"method": "r²SCAN", "program": "our DFT code", "energy_above_hull_meV_per_atom": 37, "magnetic_order": "ferrimagnetic"}, "notes_on_the_results": {"notes": ["Within 1.5 eV of the Fermi level the density of states, per eV and atom and averaged over about 0.1 eV, is highest (2.58) at the lower end of that range. Within 1.5 eV of the Fermi level it is lowest (0.38) at the upper end of that range."]}, "run_times": {"this_property": ["Our DFT code, r²SCAN single point with density of states (16 atoms, 245 k-points, 1,690-point k-mesh for the density of states, spin-polarised): 49 s on 16 vCPUs (AMD EPYC)."]}}